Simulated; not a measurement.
{"formula": "Rb2Pt(IO3)6", "space_group": "R-3", "property": "orbital make-up of the electronic states", "method": {"name": "r²SCAN, with Löwdin's projections of the states", "program": "our DFT code", "known_error": "In our tests on 61 crystals, our DFT code and VASP agreed within 0.05 eV on a centre and 1 point on a share nine times in ten, but another choice of orbitals often changes a share by 10 to 60% of itself, and typically moves a centre by 0.1 eV, or by 0.3 for an early metal's d and 0.7 for a metal's p."}, "notes": ["Our DFT code projects the states on free atoms' orbitals, made orthogonal by Löwdin's method, and our own script averages over energy, so counts and shares are approximate.", "A shell's centre is the mean energy of the middle 80% of its filled states, over all its element's atoms, and its marks are the means around their 10% and 90% points. Its count includes its share of the bonds, so a formally empty shell has one too.", "What a shell has below the lowest energy that is counted, as in the 2s bands of N, O and F, is left out, so its count can be short.", "Energies are from the valence-band top, and states are counted down to −12 eV, or −17 for Rb 4p. A shell may have gaps between its marks, so its centre is a mean and needn't be a level. Weight in a distant band can pull a mark far out, and the centre too.", "The shares of the highest filled and the lowest empty state are means over any states that are degenerate with them. Those within 0.3 eV can differ, since a flatter band nearby can outweigh that state.", "The rest of the states lies in shells that aren't named, such as most elements' outer s, or in no orbital, as between the atoms. Most metals' empty p shells aren't projected on, so their neighbours' counts and shares take in part of that weight.", "These states are calculated without spin–orbit coupling, which would split I 5p, Pt 5d and Rb 4p.", "The remaining notes are on the crystal's structure and ground state.", "In our tests on compounds of Rh, Ir, Pd, Pt or Au with oxygen or a halogen, the gap in r²SCAN was typically 30 to 50% narrower than HSE06's, which may itself be too wide.", "With spin–orbit coupling a gap in r²SCAN is usually too narrow, so it needn't be nearer the real one than the gap without."], "structure": {"cell": {"a": 11.43, "c": 11.498}, "sites": [["Rb", "6c", 0, 0, 0.3326], ["Pt", "3a", 0, 0, 0], ["I", "18f", 0.0226, 0.4125, 0.7744], ["O", "18f", 0.0467, 0.5711, 0.3617], ["O", "18f", 0.0624, 0.5361, 0.1234], ["O", "18f", 0.0757, 0.9162, 0.1072]], "relaxed_in": "r²SCAN", "starting_structure": "a calculated one from the Materials Cloud three-dimensional crystals database, as copied in the data set Massive Atomic Diversity"}, "values": {"filled_shells": {"Rb 4p": {"electrons_per_atom": 6.0, "centre_eV": -8.26, "lower_mark_eV": -8.5, "upper_mark_eV": -7.9}, "Pt 5d": {"electrons_per_atom": 7.6, "centre_eV": -3.31, "lower_mark_eV": -6.8, "upper_mark_eV": -0.1}, "I 5p": {"electrons_per_atom": 2.3, "centre_eV": -5.2, "lower_mark_eV": -7.9, "upper_mark_eV": -2.2}, "O 2p": {"electrons_per_atom": 4.9, "centre_eV": -2.57, "lower_mark_eV": -6.1, "upper_mark_eV": -0.7}}, "shares_within_0.3_eV_of_the_valence_band_top_percent": {"O 2p": 60, "Pt 5d": 31, "I 5p": 3, "the rest": 5}, "shares_within_0.3_eV_of_the_conduction_band_bottom_percent": {"Pt 5d": 39, "O 2p": 38, "I 5p": 12, "the rest": 11}, "shares_of_the_highest_filled_state_percent": {"O 2p": 60, "Pt 5d": 31, "I 5p": 3, "the rest": 5}, "shares_of_the_lowest_empty_state_percent": {"O 2p": 37, "Pt 5d": 37, "I 5p": 15, "the rest": 11}}, "ground_state": {"method": "r²SCAN", "program": "our DFT code", "energy_above_hull_meV_per_atom": 0, "magnetic_order": "none"}, "notes_on_the_results": {"notes": ["The highest energy at which Rb 4p holds most of the states is −8.17 eV, and the next band begins 0.85 eV above that."]}, "run_times": {"this_property": ["Our DFT code, r²SCAN single point with density of states (27 atoms, 4×4×4 k-mesh, 8×8×8 k-mesh for the density of states): 49 s on 16 vCPUs (AMD EPYC)."]}}